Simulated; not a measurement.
{"formula": "C10H24CdCl2N4S2", "space_group": "P-1", "property": "orbital make-up of the electronic states", "method": {"name": "r²SCAN+rVV10, with Löwdin's projections of the states", "program": "our DFT code", "known_error": "In our tests on 61 crystals, our DFT code and VASP agreed within 0.05 eV on a centre and 1 point on a share nine times in ten, but another choice of orbitals often changes a share by 10 to 60% of itself, and typically moves a centre by 0.1 eV, or by 0.3 for an early metal's d and 0.7 for a metal's p."}, "notes": ["Our DFT code projects the states on free atoms' orbitals, made orthogonal by Löwdin's method, and our own script averages over energy, so counts and shares are approximate.", "A shell's centre is the mean energy of the middle 80% of its filled states, over all its element's atoms, and its marks are the means around their 10% and 90% points. Its count includes its share of the bonds, so a formally empty shell has one too.", "What a shell has below the lowest energy that is counted, as in the 2s bands of N, O and F, is left out, so its count can be short.", "In our tests against measurement (in arXiv:1505.05245 and arXiv:2007.11150), r²SCAN put the d states of Zn and Cd 1.6 to 3.2 eV too high.", "Energies are from the valence-band top, and states are counted down to −12 eV, or −17 for Cd 4d. A shell may have gaps between its marks, so its centre is a mean and needn't be a level. Weight in a distant band can pull a mark far out, and the centre too.", "The shares of the highest filled and the lowest empty state are means over any states that are degenerate with them. Those within 0.3 eV can differ, since a flatter band nearby can outweigh that state.", "The remaining notes are on the crystal's structure and ground state.", "The gap in r²SCAN+rVV10 is typically 20 to 30% too narrow, by our tests."], "caution": "Some of these results are doubtful; see the notes after them.", "structure": {"cell": {"a": 5.901, "b": 8.599, "c": 9.826, "alpha": 107.09, "beta": 105.01, "gamma": 101.02}, "sites": [["N", "2i", 0.3918, 0.6754, 0.1653], ["N", "2i", 0.3901, 0.0439, 0.1572], ["H", "2i", 0.1482, 0.5533, 0.3294], ["H", "2i", 0.1703, 0.1199, 0.6348], ["H", "2i", 0.1872, 0.7744, 0.3773], ["H", "2i", 0.253, 0.4455, 0.7252], ["H", "2i", 0.2403, 0.1131, 0.4686], ["H", "2i", 0.2831, 0.5526, 0.1001], ["H", "2i", 0.292, 0.4288, 0.55], ["H", "2i", 0.2874, 0.7561, 0.1518], ["H", "2i", 0.3495, 0.698, 0.509], ["H", "2i", 0.4037, 0.0311, 0.5962], ["H", "2i", 0.4663, 0.2997, 0.8763], ["H", "2i", 0.4759, 0.4283, 0.2789], ["Cd", "1a", 0, 0, 0], ["C", "2i", 0.2812, 0.679, 0.3893], ["C", "2i", 0.3186, 0.1313, 0.5877], ["C", "2i", 0.3875, 0.4471, 0.6671], ["C", "2i", 0.3999, 0.8919, 0.8137], ["C", "2i", 0.5059, 0.3054, 0.6705], ["S", "2i", 0.1078, 0.8014, 0.7656], ["Cl", "2i", 0.1496, 0.28, 0.9471]], "relaxed_in": "r²SCAN+rVV10", "starting_structure": "a measured one from the Crystallography Open Database"}, "values": {"filled_shells": {"N 2p": {"electrons_per_atom": 3.8, "centre_eV": -5.53, "lower_mark_eV": -8.7, "upper_mark_eV": -0.9}, "H 1s": {"electrons_per_atom": 0.6, "centre_eV": -5.05, "lower_mark_eV": -8.6, "upper_mark_eV": -3.0}, "Cd 4d": {"electrons_per_atom": 10.0, "centre_eV": -6.97, "lower_mark_eV": -7.6, "upper_mark_eV": -5.8}, "C 2p": {"electrons_per_atom": 2.8, "centre_eV": -4.29, "lower_mark_eV": -6.9, "upper_mark_eV": -2.8}, "S 3p": {"electrons_per_atom": 4.3, "centre_eV": -1.88, "lower_mark_eV": -5.9, "upper_mark_eV": -0.1}, "Cl 3p": {"electrons_per_atom": 5.7, "centre_eV": -1.62, "lower_mark_eV": -2.9, "upper_mark_eV": -1.1}}, "shares_within_0.3_eV_of_the_valence_band_top_percent": {"S 3p": 68, "N 2p": 24, "Cl 3p": 4, "Cd 4d": 2, "C 2p": 1, "the rest": 1}, "shares_within_0.3_eV_of_the_conduction_band_bottom_percent": {"C 2p": 22, "N 2p": 15, "S 3p": 5, "Cl 3p": 5, "H 1s": 2, "the rest": 51}, "shares_of_the_highest_filled_state_percent": {"S 3p": 69, "N 2p": 23, "Cl 3p": 4, "Cd 4d": 3, "C 2p": 1, "the rest": 1}, "shares_of_the_lowest_empty_state_percent": {"C 2p": 19, "N 2p": 12, "Cl 3p": 5, "S 3p": 4, "H 1s": 3, "the rest": 57}}, "ground_state": {"method": "r²SCAN+rVV10", "program": "our DFT code", "energy_above_hull_meV_per_atom": 109, "magnetic_order": "none"}, "notes_on_the_results": {"notes": ["The rest of the states lies in shells that aren't named, such as most elements' outer s, or in no orbital, as between the atoms. At the conduction-band bottom it is so large that the named shells are a poor description. Most metals' empty p shells aren't projected on, so their neighbours' counts and shares take in part of that weight.", "The remaining notes are on the crystal's structure and ground state.", "Its volume ends 5% smaller than in the measured structure from which it began. The calculation leaves out thermal and zero-point expansion."]}, "run_times": {"this_property": ["Our DFT code, r²SCAN+rVV10 single point with density of states (43 atoms, 60 k-points, 490-point k-mesh for the density of states): 68 s on 16 vCPUs (AMD EPYC)."]}}